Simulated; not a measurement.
{"formula": "Ga(NH3)F3", "space_group": "Aem2", "property": "surface energy and band edges", "of": {"face": "(1 0 0)", "termination": "half a plane of F, with H at 0.11 Å beneath it as cut"}, "method": {"name": "r²SCAN+rVV10 on a slab, with HSE06 for the band edges that are marked so", "program": "dft", "known_error": "In our tests on ten faces, ionisation energies were on average 0.4 eV off in HSE06 and 0.8 in r²SCAN, and up to 1.1 and 1.7 too low (MgO), and seven faces' affinities 0.3 and 0.4 eV off on average, and up to 0.9 and 1.2; the surface energy is untested."}, "notes": ["The band edges are the crystal's own, and leave out the face's states in the gap.", "Layers, chains or molecules can stay where the learned potential left them, with forces under the limit, so the outer atoms' moves are unsure.", "The cut leaves half of one plane on each side, and a face that ends in a whole plane can have very different values.", "The slab is bare and stoichiometric. A learned potential (PET-OMat) chose its cut and starting positions, from which r²SCAN+rVV10 relaxed it, with its middle held. A reconstruction may have been missed.", "The remaining notes are on the crystal's structure and ground state.", "The gap in r²SCAN+rVV10 is typically 20 to 30% too narrow, by our tests."], "caution": "Some of these results are doubtful; see the notes after them.", "structure": {"cell": {"a": 5.416, "b": 5.428, "c": 9.566}, "sites": [["Ga", "4c", 0.2514, 0.25, 0], ["N", "4c", 0.2022, 0.25, 0.2038], ["H", "4c", 0.0198, 0.25, 0.2319], ["H", "8d", 0.2813, 0.0981, 0.2481], ["F", "4a", 0, 0, 0.4765], ["F", "4b", 0.5, 0, 0.0175], ["F", "4c", 0.2951, 0.25, 0.8087]], "relaxed_in": "r²SCAN+rVV10", "starting_structure": "a measured one from the Crystallography Open Database", "slab": {"atoms": 48, "thickness_A": 16.2, "surface_cell": {"a": 5.43, "b": 5.5, "gamma": 60.4}}}, "values": {"surface_energy_J_per_m2": 0.68, "ionisation_energy_eV": 8.82, "electron_affinity_eV": 2.48, "ionisation_energy_hse06_eV": 9.73, "electron_affinity_hse06_eV": 2.04, "gap_at_face_eV": 5.75, "filled_surface_states_above_valence_top_eV": 0.59, "tensile_surface_stress_averaged_over_directions_N_per_m": 0.7, "outer_atoms_move_out_from_slab_middle_A": {"F": -0.16}}, "ground_state": {"method": "r²SCAN+rVV10", "program": "dft", "energy_above_hull_meV_per_atom": 0, "magnetic_order": "none"}, "notes_on_the_results": {"notes": ["The gap is wider than any in our tests, so the band edges may be off by more than in those.", "The cut breaks 7.7 Ga–F (1.94 Å) bonds per nm², besides 7.7 H···F (1.86 Å) hydrogen bonds, for the two new faces together.", "Another cut of this face gives 0.72 J/m²."]}, "run_times": {"this_property": ["The learned potential PET-OMat, first guess at the structure, which DFT may not use (16 atoms): 8 s on 4 vCPUs (AMD EPYC).", "The learned potential PET-OMat, screening and relaxations of candidate slabs, 5 runs (at most 128 atoms): from 2.2 min (1 face) to 12 min (12 faces) on 16 vCPUs (AMD EPYC), summing to 26 min.", "r²SCAN+rVV10 relaxation in a fixed cell, 10 runs (9 k-points, cell with vacuum): from 11 s (32 atoms, 8 steps) to 2.2 min (128 atoms, 9 steps) on 16 vCPUs, summing to 10 min.", "r²SCAN+rVV10 single point, 24 runs: from 8 s (48 atoms, 16 k-points, cell with vacuum) to 3.3 min (80 atoms, 80 k-points, cell with vacuum) on 16 vCPUs, summing to 19 min.", "r²SCAN+rVV10 single point, 8 runs: from 11 s (16 atoms, 80 k-points) to 32 s (32 atoms, 42 k-points) on 4 vCPUs (Intel Xeon), summing to 2.7 min.", "r²SCAN+rVV10 single point with band energies, 5 runs (cell with vacuum): from 25 s (48 atoms, 16 k-points, bands at 38 k-points) to 1.9 min (128 atoms, 9 k-points, bands at 20 k-points) on 16 vCPUs, summing to 5.7 min.", "r²SCAN+rVV10 single point with band energies, 2 runs (16 atoms, bands at 1 k-point): 11 s (36 k-points) and 13 s (64 k-points) on 4 vCPUs (Intel Xeon).", "HSE06 single point with band energies (16 atoms, 36 k-points, bands at 3 k-points): 16 s on 16 vCPUs (Intel Xeon).", "HSE06 single point, 4 runs (cell with vacuum): from 18 s (32 atoms, 9 k-points) to 96 s (80 atoms, 4 k-points) on 16 vCPUs, summing to 3.6 min.", "Together these used 18 vCPU-hours.", "These runs were for 9 cuts of its faces together."]}}